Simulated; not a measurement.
{"formula": "LiTiF5", "space_group": "C2/c", "property": "point defect", "of": {"defect": "S on F's site", "site": ["F", "4e", 0, 0.9296, 0.25]}, "method": {"name": "r²SCAN supercell at one k-point, searched from several starting structures in PBEsol, relaxed in VASP, given its energies by single points in our DFT code, corrected for its size, and set against HSE06's band edges", "program": "VASP 6.6.1 for the supercells' structures, with our DFT code for their energies, our DFT code for the band edges and the permittivity, and pydefect 0.10.1 for the correction", "known_error": "Twenty-four acceptors' levels were 0.26 eV from measured ones on average, and mostly too deep; formation energies were 0.5 eV off for Schottky and Frenkel pairs, nearly all in halides, and a like calculation of neutral oxygen vacancies was 0.8 eV off. All those tests but the oxygen vacancies' had VASP's energies for the supercells, and not our DFT code's. The cells weren't relaxed again in our DFT code, which would usually change the energies only slightly. A capture's relaxation and emission peak are more sensitive to that."}, "notes": ["The remaining notes are on the crystal's structure and ground state.", "The gap of a halide in r²SCAN is typically 25 to 35% too narrow, by our tests."], "caution": "Some of these results are doubtful; see the notes after them.", "values": {"host_band_gap_eV": 6.38, "stable_charges": null, "transition_levels": [{"charges": "+3/+1", "above_valence_band_eV": null, "below_conduction_band_eV": null}, {"charges": "+1/0", "above_valence_band_eV": null, "below_conduction_band_eV": null}, {"charges": "0/-1", "above_valence_band_eV": 4.28, "below_conduction_band_eV": 2.09}], "formation_energy_with_fermi_level_at_valence_band_top_eV": {"+3": null, "+2": -4.42, "+1": null, "0": 2.29, "-1": 6.57}, "formation_energy_with_fermi_level_in_mid_gap_eV": null, "growth_for_these_energies": {"favours_the_defect": "most", "chemical_potentials_from_elements_at_0_K_eV": {"S": 0.0, "F": -3.2}, "in_equilibrium_with": ["the phases into which the crystal would decompose, in its place", "elemental S", "solid TiF₄ from the Materials Project", "solid Li₂TiF₆ from the Materials Project", "solid Li₂Ti₄F₁₇ from our own calculations"]}, "unpaired_electrons": {"+3": null, "+1": null, "0": 1, "-1": 0}, "capture_of_a_carrier": {"charge_before": -1, "captures": "hole", "zero_phonon_line_eV": 4.28, "relaxation_energy_eV": 1.64, "mean_phonon_energy_meV": 54, "huang_rhys_factor": 30.7, "classical_barrier_to_nonradiative_capture_eV": 1.06, "emission_peak_if_radiative_eV": 2.64, "emission_width_at_300_K_eV": 0.79}}, "structure": {"cell": {"a": 8.129, "b": 6.733, "c": 7.559, "beta": 118.66}, "sites": [["Li", "4e", 0, 0.4414, 0.25], ["Ti", "4a", 0, 0, 0], ["F", "4e", 0, 0.9296, 0.25], ["F", "8f", 0.0299, 0.2632, 0.4564], ["F", "8f", 0.2445, 0.4653, 0.861]], "relaxed_in": "r²SCAN", "starting_structure": "a calculated one from the Alexandria database"}, "ground_state": {"method": "r²SCAN", "program": "our DFT code", "energy_above_hull_meV_per_atom": 12, "magnetic_order": "none"}, "notes_on_the_results": {"notes": ["Charges from +3 to −1 were calculated, in a supercell of 70 atoms whose images lie 10.1 Å apart. There, at one mean-value k-point, away from Γ, VASP relaxed 20 defect structures with PBEsol, and then, with r²SCAN, the best at each charge that the defect held. A relaxation stops, often at its first step in the second functional, once it is predicted to gain under 4 meV more in the first or 8 meV in the second, and that gain is counted. One that runs out of steps may have up to 50 meV left. The size correction (after Kumagai and Oba) uses a static permittivity of 5 to 26 by axis. Of three sites it is on the one that is lowest at a charge of −1, by 0.58 and 0.85 eV in PBEsol. Its other charges were started only there, and on another site its levels may differ.", "Aligned by the mean electrostatic potential, HSE06's valence-band top lies 1.05 eV below r²SCAN's, and its conduction-band bottom 0.63 eV above r²SCAN's, whose gap is 4.69 eV with the supercell's settings. Unless it is said below, a deep level stays put while those edges move, so its depth changes by that edge's shift.", "The formation energies and levels are from single points in our DFT code with r²SCAN, at the same k-point, on the structures that VASP relaxed: the perfect cell's and the defect's at charges of +3, +2, +1, 0 and −1. The elements' energies are our DFT code's too, as the chemical potentials are. The structures, the spins, the orbitals that decide which states count and the relaxation that follows a capture are VASP's. So are r²SCAN's own gap and band edges above, and the energy by which the perfect crystal traps a carrier, which therefore compares only roughly with the energies here.", "At a charge of −1, it has 2 Ti at 2.26 Å and 1 Li at 2.73 Å, where F had 2 Ti at 1.95 Å, and lies 0.7 Å off the site. At a charge of 0, with one unpaired electron and 77% of the atoms' spin on one S, it has 2 Ti at 2.40 Å, 1 Li at 2.74 Å and 6 F at 2.80 to 2.91 Å, where F had 2 Ti at 1.95 Å and 5 F at 2.68 Å, and lies 0.7 Å off the site. At a charge of +1, it has 1 F at 1.68 Å, where F had 2 Ti at 1.95 Å (of which 2 Ti are now 2.45 to 2.52 Å away), and lies 0.9 Å off the site, and one F atom has moved 0.9 Å towards the defect's site. At a charge of +3, it has 2 F at 1.59 to 1.67 Å, where F had 2 Ti at 1.95 Å (of which 2 Ti are now 2.71 to 3.68 Å away), and lies 2.1 Å off the site, and one F atom has moved 2.1 Å towards the defect's site.", "These energies put the crystal 12 meV per atom above its competing phases of other formulas, which is within the functional's error, so it is taken as level with them, which narrows the chemical potentials' range or fixes them.", "At a charge of −1 the defect can capture a hole from the valence-band top, which frees 4.28 eV. The atoms then move, by 3.6 amu^½ Å in mass-weighted distance, and give 1.64 eV to phonons, so the emission peaks at 2.64 eV. Of that relaxation, 0.69 eV is the correction for the cell's size, mostly for the ions' polarisation beyond it. The motion and its forces are only those within the cell. By the forces that set off that motion, the phonons' mean energy is 54 meV, and so the Huang–Rhys factor is 31. That makes the band 0.70 eV wide at half its height in the cold, and 0.79 eV at 300 K. The two states' parabolas cross 1.1 eV up, which is the classical barrier to capture without light. Any error in HSE06's gap passes into these energies. Stiff modes rule the phonons' mean energy, so the Huang–Rhys factor is a lower bound. The hole is taken from its band's edge, though by this method it first traps itself in this crystal, by 2.10 eV, which would lower the zero-phonon line by as much. In our tests in GaN, this method's emission peaks were 0.15 to 0.9 eV too low.", "At a charge of +3 and +1 at least one starting structure didn't settle, or rearranged the whole cell, and is left out.", "F₂ is taken as no richer than at 1000 K and 1 bar, and all else is at 0 K. With the Fermi level near enough to the valence-band top its energy is below zero, so it would form until it had pushed the Fermi level back.", "The size correction reaches 2.3 eV, so the energy at a charge of +3 is less sure. No charge more positive than +3 was calculated, though it may reach one, so a level may be missing, and the formation energy too high. At a charge of +3 it has moved so far that it is really an interstitial beside a vacancy. Only the nearest neighbours are listed, so longer bonds may be left out. HSE06 often makes so wide a gap too narrow, by a few tenths of an eV or, in the widest, by over 2 eV, so levels may lie further from one edge or both than is given, and one just inside the true gap may be missed. The edges' error also passes into the formation energies of charged states, and of those with a shallow or localised carrier.", "At one or more charges, the potentials at the distant atoms, on which the correction for the supercell's size is aligned, disagree among themselves. So that correction is unusually uncertain there, and the values that it's likeliest to spoil aren't given.", "With two or more holes, this defect may have a lower structure than the search found, since the atoms around it can then bond or move in more ways than were tried. So the values that this is likeliest to change aren't given, and the others are for the structures that were found."]}, "run_times": {"this_property": ["Our DFT code, r²SCAN single point (14 atoms, 63 k-points): 12 s on 4 vCPUs (Intel Xeon).", "Our DFT code, HSE06 single point with band energies (14 atoms, 32 k-points, bands at 1 k-point): 27 s on 16 vCPUs (Intel Xeon).", "Our DFT code, r²SCAN single point with band energies (14 atoms, 128 k-points, bands at 4 k-points): 10 s on 4 vCPUs (Intel Xeon).", "Our DFT code, r²SCAN DFPT Γ-point phonons, permittivity and Born charges with their ground state (14 atoms, 63 k-points, further k-points of its own for the field's response): 40 s on 16 vCPUs (Intel Xeon).", "pydefect, finite-size charge corrections, 23 runs: 2 to 3 s each on 4 vCPUs, summing to 47 s.", "Our DFT code, r²SCAN single point, 6 runs (70 atoms, 1 k-point): from 11 s to 57 s (spin-polarised) on 4 vCPUs (Intel Xeon), summing to 3.5 min.", "Its runs, timed or not, include those on the perfect crystal, and any on an element, but not those behind its hull of competing phases."]}}